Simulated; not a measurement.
{"formula": "HfZr4TiSi4", "space_group": "P4/m", "property": "orbital make-up of the electronic states", "method": {"name": "r²SCAN, with Löwdin's projections of the states", "program": "our DFT code", "known_error": "In our tests on 61 crystals, our DFT code and VASP agreed within 0.05 eV on a centre and 1 point on a share nine times in ten, but another choice of orbitals often changes a share by 10 to 60% of itself, and typically moves a centre by 0.1 eV, or by 0.3 for an early metal's d and 0.7 for a metal's p."}, "notes": ["Our DFT code projects the states on free atoms' orbitals, made orthogonal by Löwdin's method, and our own script averages over energy, so counts and shares are approximate.", "A shell's centre is the mean energy of the middle 80% of its filled states, over all its element's atoms, and its marks are the means around their 10% and 90% points. Its count includes its share of the bonds, so a formally empty shell has one too.", "Energies are from the Fermi level, and states are counted down to −17 eV. A shell may have gaps between its marks, so its centre is a mean and needn't be a level. Weight in a distant band can pull a mark far out, and the centre too.", "Densities of states are of both spins, and are converged to about 5%, except beside narrow peaks and in dips. Those at the Fermi level are averaged over about 0.1 eV, so beside a steep edge they take in its tail.", "The rest of the states lies in shells that aren't named, such as most elements' outer s, or in no orbital, as between the atoms. Most metals' empty p shells aren't projected on, so their neighbours' counts and shares take in part of that weight.", "These states are calculated without spin–orbit coupling, which would split Hf 5d.", "The remaining notes are on the crystal's structure and ground state.", "r²SCAN can give a metal moments that are too large, or that the real one lacks, and can choose the wrong order."], "structure": {"cell": {"a": 6.968, "c": 3.737}, "sites": [["Hf", "1a", 0, 0, 0], ["Zr", "4k", 0.1755, 0.3283, 0.5], ["Ti", "1c", 0.5, 0.5, 0], ["Si", "4j", 0.1252, 0.623, 0]], "relaxed_in": "r²SCAN", "starting_structure": "a calculated one, made by putting other elements into a structure from the Materials Project or the Crystallography Open Database and relaxing it with the learned potential PET-OMat"}, "values": {"filled_shells": {"Hf 5d": {"electrons_per_atom": 3.1, "centre_eV": -1.6, "lower_mark_eV": -5.2, "upper_mark_eV": -0.2}, "Zr 4d": {"electrons_per_atom": 3.2, "centre_eV": -2.01, "lower_mark_eV": -5.8, "upper_mark_eV": -0.4}, "Ti 3d": {"electrons_per_atom": 2.8, "centre_eV": -1.19, "lower_mark_eV": -3.6, "upper_mark_eV": -0.3}, "Si 3p": {"electrons_per_atom": 3.0, "centre_eV": -3.07, "lower_mark_eV": -5.7, "upper_mark_eV": -1.3}}, "states_at_the_fermi_level_per_eV_per_atom": 0.57, "mean_states_per_eV_per_atom_in_ranges_from_the_fermi_level": {"−1.5 to 0 eV": 0.77, "−0.3 to 0 eV": 0.7, "0 to 0.3 eV": 0.58, "0 to 1.5 eV": 0.46}, "shares_at_the_fermi_level_percent": {"Zr 4d": 48, "Hf 5d": 18, "Ti 3d": 17, "Si 3p": 7, "the rest": 11}, "states_at_the_fermi_level_per_eV_per_atom_of_its_element": {"Hf 5d": 1.0, "Zr 4d": 0.68, "Ti 3d": 0.96, "Si 3p": 0.097}}, "ground_state": {"method": "r²SCAN", "program": "our DFT code", "energy_above_hull_meV_per_atom": 15, "magnetic_order": "antiferromagnetic"}, "notes_on_the_results": {"notes": ["Within 1.5 eV of the Fermi level the density of states, per eV and atom and averaged over about 0.1 eV, is highest (1.01) at −1.05 eV. It stays above half of that from −1.63 to +0.33 eV, which reaches beyond those 1.5 eV. Within 1.5 eV of the Fermi level it is lowest (0.28) at +0.95 eV."]}, "run_times": {"this_property": ["Our DFT code, r²SCAN single point with density of states (20 atoms, 5×5×5 k-mesh, 900-point k-mesh for the density of states, spin-polarised): 57 s on 16 vCPUs (AMD EPYC)."]}}